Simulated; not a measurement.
{"formula": "Ca2VO4", "space_group": "I-42d", "property": "altermagnetism and spin splitting", "method": {"name": "r²SCAN+U (U = 1 eV on V)", "program": "dft", "known_error": "Its classing of a given order agreed with a second analysis for all 137 antiferromagnets in our tests, and r²SCAN overstated the largest splitting by 40% in the one metal that we set against photoemission (Yang et al., arXiv:2405.12575)."}, "notes": ["The splittings leave out spin–orbit coupling, and are between each band and the same band of the other spin at its k-point. Bands are paired in order of energy, which understates a splitting where they cross.", "A mean splitting is over a k-mesh with points where symmetry allows no splitting, which in our tests made it typically 5% too low, and can hide most of a small one.", "The remaining notes are on the crystal's structure and ground state.", "r²SCAN+U can choose the wrong magnetic order, or give one to a crystal that really has none.", "A U can give moments to a compound with one d electron that really has none, as it does the metal SrVO₃, and VO₂, whose ions really pair."], "caution": "The crystal's structure or ground state is in some doubt; see the notes after the results.", "values": {"is_altermagnet": true, "largest_spin_moment_within_a_sphere_μB": 0.71, "wave_type": "g", "mean_splitting_in_the_top_1_eV_of_filled_states_eV": 0.0, "mean_splitting_in_the_bottom_1_eV_of_empty_states_eV": 0.004, "largest_splitting_in_those_filled_states_eV": 0.001, "is_clearly_below_other_sorts_of_order": true, "best_other_order_less_best_altermagnet_meV_per_magnetic_atom": 1.0}, "structure": {"cell": {"a": 7.751, "c": 6.94}, "sites": [["Ca", "8d", 0.2878, 0.25, 0.125], ["V", "4a", 0, 0, 0], ["O", "16e", 0.0411, 0.2053, 0.888]], "relaxed_in": "r²SCAN+U (U = 1 eV on V)", "starting_structure": "a calculated one from the Alexandria database"}, "ground_state": {"method": "r²SCAN+U", "program": "dft", "energy_above_hull_meV_per_atom": 56, "magnetic_order": "antiferromagnetic"}, "notes_on_the_results": {"notes": ["In the calculated order, spins are opposed in all of the V–V pairs at 4.25 Å. The real crystal's pattern can be another.", "It is an altermagnet, of g-wave type. No translation or inversion takes one spin's atoms to the other's, but a twofold rotation does. So the two spins' bands are split, with a sign that changes across four surfaces through Γ. Of the orders that were searched, the best that isn't an altermagnet lies 1 meV per V higher. That compares the best order of each sort on the structure and k-points of the search's rougher runs, and so leaves out what each gains by relaxing. An order that alternates from cell to cell is no altermagnet. For each of the 3 distinct ways to double the cell, the one that is most like this order was also run, with no atom moved from this order's own relaxed structure. The lowest of those, which alternates across the (101) planes, lies 1 meV per V higher. The energy that is given for the best other order counts the lowest of the doubled cells too.", "The remaining notes are on the crystal's structure and ground state.", "Another structure of this formula, one built by analogy with a form of Ca₂MnO₄, in space group I4_1/acd, lies 44 meV per atom below the crystal."]}, "run_times": {"this_property": ["r²SCAN+U single point (14 atoms, 128 k-points, spin-polarised): 37 s on 4 vCPUs (AMD EPYC).", "r²SCAN+U single point, 3 runs (28 atoms, 64 k-points, spin-polarised): 28 to 31 s each on 16 vCPUs (AMD EPYC), summing to 90 s.", "Together these used 26 vCPU-minutes."]}}